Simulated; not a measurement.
{"formula": "BaReF8", "space_group": "P4/nmm", "property": "relaxed structure and formation energy", "method": {"name": "r²SCAN", "program": "dft", "known_error": "On oxides and halides in our tests, it missed measured formation enthalpies by 0.07 eV per atom and volumes by 1% on average. Its competing phases and elements may have used any of our builds. Put on one zero, their energies agreed within 0.13 meV per atom in nine of ten, but about one magnetic run in fifty ended in another state."}, "notes": ["A learned potential took the relaxation's first steps, and DFT finished it. No distortion of lower symmetry was looked for, except any that an order of spins or orbitals brings, so the crystal may be unstable against one.", "The values with spin–orbit coupling rest on a further run, with no atom moved and the spins started along c. All the others leave it out.", "The hull is built from a list of measured and predicted phases of these elements, in the same method. Most of those were relaxed by a learned potential and then loosely by DFT, which in a few left the potential's cell as it was.", "In our tests the cohesive energies of 22 transition metals missed by 0.4 eV per atom on average, and a compound carries its elements' errors in proportion.", "A label such as F1 counts that element's sites, in the structure's order.", "The formation energy is relative to bcc Ba, hcp Re and F₂ molecules.", "Our list of phases has no other structure of this formula, so none was compared.", "Its gap is called direct or indirect in the zone of the magnetic cell, which is twice as large as the crystal's primitive cell and folds its bands.", "The magnetic orders were compared without spin–orbit coupling, which is strong on Re, and can change which is lowest.", "r²SCAN can choose the wrong magnetic order, or give one to a crystal that really has none."], "caution": "Some of these results are doubtful; see the notes after them.", "structure": {"origin_choice": 2, "cell": {"a": 7.249, "c": 4.915}, "sites": [["Ba", "2a", 0.75, 0.25, 0], ["Re", "2c", 0.25, 0.25, 0.397], ["F", "8i", 0.25, 0.0219, 0.5968], ["F", "8j", 0.0911, 0.0911, 0.1796]], "relaxed_in": "r²SCAN", "before_relaxation": {"source": "a guess, made by putting other elements into another crystal's structure, and relaxing or resizing it with learned potentials", "space_group": "P4/nmm", "origin_choice": 2, "cell": {"a": 7.233, "c": 4.94}, "sites": [["Ba", "2a", 0.75, 0.25, 0], ["Re", "2c", 0.25, 0.25, 0.3929], ["F", "8i", 0.25, 0.0217, 0.5924], ["F", "8j", 0.0913, 0.0913, 0.1744]]}}, "values": {"formation_energy_eV_per_atom": -2.975, "energy_above_hull_meV_per_atom": 0, "cohesive_energy_eV_per_atom": 4.64, "band_gap_eV": 1.85, "gap_is_direct": false, "least_direct_gap_eV": 1.86, "density_g_per_cm3": 6.12, "volume_Å3_per_atom": 12.91, "magnetic_order": "antiferromagnetic", "kind_of_order_is_decided_in_this_method": true, "net_moment_μB_per_formula_unit": 0.0, "formation_energy_with_spin_orbit_eV_per_atom": -2.967, "band_gap_with_spin_orbit_eV": 1.79, "dimensions_of_bonding": 3, "is_polar": false, "nearest_neighbours_Å": {"Re–F": 1.92, "Ba–F": 2.79}, "neighbours": {"Ba": "12 F (4 at 2.79 and 8 at 2.87 Å) [4 more F at 3.53 Å]", "Re": "8 F (4 at 1.92 and 4 at 1.95 Å) [ReF₈ square antiprism]", "F1": "1 Re at 1.92 Å and 1 Ba at 2.79 Å", "F2": "1 Re at 1.95 Å and 2 Ba at 2.87 Å"}, "lowest_mixture_of_other_formulas": [{"formula": "ReF6", "space_group": "Pnma", "share_of_atoms": 0.7, "formation_energy_eV_per_atom": -2.344, "structure_is_from": "the Materials Project"}, {"formula": "BaF2", "space_group": "Fm-3m", "share_of_atoms": 0.3, "formation_energy_eV_per_atom": -4.183, "structure_is_from": "the Materials Project"}], "energy_above_that_mixture_meV_per_atom": -79}, "notes_on_the_results": {"notes": ["Through its 12 F, Ba shares edges with 4 Ba and 4 Re, and corners with 4 Re. Through its 8 F, Re shares edges with 4 Ba, and corners with 4 Ba.", "The relaxed crystal is itself among the listed phases, one built by analogy with a form of CsReF₈.", "Without a U, the gap in r²SCAN of a compound with moments on an open d shell can be several times too narrow."]}, "run_times": {"relaxation_and_ground_state": ["The learned potential PET-MAD, first guess at the structure, which DFT may not use (20 atoms): 16 s on 4 vCPUs (AMD EPYC).", "r²SCAN single point, 10 runs: from 11 s (20 atoms, 24 k-points, light settings) to 35 s (40 atoms, 16 k-points, spin-polarised, light settings) on 4 vCPUs (Intel Xeon), summing to 4.0 min.", "r²SCAN single point, 4 runs (spin-polarised): from 10 s (40 atoms, 16 k-points, light settings) to 25 s (20 atoms, 144 k-points) on 16 vCPUs (Intel Xeon), summing to 75 s.", "r²SCAN relaxation (20 atoms, 48 k-points, spin-polarised, 6 steps): 29 s on 16 vCPUs (Intel Xeon).", "r²SCAN single point with band energies, 3 runs (40 atoms, spin-polarised): from 29 s to 44 s (both of those: 72 k-points, bands at 30 k-points) on 16 vCPUs, summing to 1.8 min.", "r²SCAN+SOC single point with band energies (40 atoms, 18 k-points, bands at 13 k-points): 81 s on 16 vCPUs (Intel Xeon).", "Together these used 96 vCPU-minutes."]}}